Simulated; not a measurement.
{"formula": "BaLa5In3", "space_group": "P-62m", "property": "magnetic ground state among collinear orders", "method": {"name": "r²SCAN", "program": "dft", "known_error": "On metals with no moment on V to Ni or in an f shell in our tests, it told rightly whether a magnet has a net moment or is an antiferromagnet in 4 of 7, gave moments to 7 of 18 that have no magnetic order, and made weak magnets' moments several times too large. Its competing phases and elements may have used any of our builds. Put on one zero, their energies agreed within 0.13 meV per atom in nine of ten, but about one magnetic run in fifty ended in another state."}, "notes": ["The moments are spins alone, and a site's is that within a sphere whose radius is about 0.4 of its atom's shortest bond.", "A label such as La3 counts that element's sites, in the structure's order.", "The polarisation is averaged over about 0.1 eV."], "caution": "Some of these results are doubtful; see the notes after them.", "values": {"magnetic_order": "ferromagnetic", "kind_of_order_is_decided_in_this_method": true, "net_moment_μB_per_formula_unit": 1.92, "magnetisation_T": 0.073, "site_moments_μB": {"La3": 0.31, "La2": 0.14, "La1": 0.1, "In2": -0.06}, "spin_polarisation_at_fermi_level_percent": 47, "list_of_orders_from_another_structure_or_filling": [{"order": "parallel spins", "energy_meV_per_magnetic_atom": 0}, {"order": "spins opposed in half of the La–La pairs at 3.64 Å and none at 5.70 Å", "energy_meV_per_magnetic_atom": 9.4}, {"order": "spins opposed in half of the La–La pairs at 3.64 Å and 1/3 at 5.70 Å", "energy_meV_per_magnetic_atom": 13.8}, {"order": "spins opposed in half of the La–La pairs at 3.64 Å and all at 5.70 Å (0.2 μB on La)", "energy_meV_per_magnetic_atom": 15.8}]}, "structure": {"cell": {"a": 9.929, "c": 7.222}, "sites": [["Ba", "2e", 0, 0, 0.249], ["La", "3f", 0.3432, 0, 0], ["La", "3g", 0.6735, 0, 0.5], ["La", "4h", "1/3", "2/3", 0.2728], ["In", "3f", 0.6674, 0, 0], ["In", "3g", 0.345, 0, 0.5]], "relaxed_in": "r²SCAN", "starting_structure": "a calculated one from the Alexandria database"}, "ground_state": {"method": "r²SCAN", "program": "dft", "energy_above_hull_meV_per_atom": 25}, "notes_on_the_results": {"notes": ["By their coarse meshes of k-points, the list's energies can be several meV off.", "The runs in the list of orders had another structure, spin state or filling of the orbitals than the ground state, so their energies don't measure the coupling of its spins.", "The crystal's relaxation began in space group P6_3/mcm with 18 atoms in the primitive cell, and didn't keep that symmetry.", "DFT often gives a metal weak moments that the real one lacks, so this one's may not be real.", "This is the lowest state found from 13 collinear starts. The list's distances and energies, per magnetic atom, are from rougher runs with fewer k-points, on the structure to which parallel spins first relaxed. With the two compared states relaxed and with the full k-points, the best other state lies 6.4 meV per magnetic atom higher. The list leaves out further states, from +16.3 up. The atoms that count as magnetic here are 2/5 of the La.", "Parallel spins gain 34 meV per magnetic atom by a distortion that changes the crystal's symmetry, to which an opposed order led, and the comparison allows for that."]}}